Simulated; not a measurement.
{"property": "hyperfine couplings of a paramagnetic defect, as ESR and ENDOR would see them", "host": "β-Ga₂O₃", "formula": "Ga2O3", "defect": "Ge on a site of Ga next to Zn on a site of Ga", "symbol": "Ge_Ga–Zn_Ga", "charge": 1, "spin_S": "1/2", "lies_on": "site 1 of Ga's 2 kinds (4 O at a mean 1.84 Å in the crystal) and site 1 of Ga's 2 kinds (4 O at a mean 1.84 Å in the crystal)", "method": "Every coupling is calculated by DFT, and not measured, in the plane-wave PAW program VASP 6.6.1 (a patched build), with the tensors as in Szász, Hornos, Marsman and Gali (Phys. Rev. B 88, 075202). Each is under its method's name: the screened hybrid HSE06; DD-PBE0, an unscreened hybrid with a share of 1/ε∞ = 0.265 of exact exchange (with ε∞ from r²SCAN in our DFT code); the meta-GGA r²SCAN; or the GGA PBEsol. With less exact exchange a trapped carrier tends to spread further. The cell has 170 sites, on r²SCAN's lattice from our DFT code, with the Γ point alone, a cutoff of 405 eV and the PAW files Ga_d_GW, Ge_d_GW, O and Zn_GW. The starting structure and the spin came from an earlier search over sites, shapes and spins, in r²SCAN and HSE06 in our DFT code. HSE06 relaxed it at that spin, aiming at forces under 0.05 eV/Å. Each method was then made self-consistent at that one structure and spin, from HSE06's orbitals. The contact term includes VASP's perturbative term for the core's polarisation at O, which VASP finds with a GGA's potential in every method. It leaves out the frozen core's polarisation at Ga, Ge and Zn. The calculation is scalar-relativistic, with no spin–orbit coupling, and so has no g shift and no orbital term. It has no vibrations either. Nuclear spins, moments and abundances are from EasySpin's table, after Stone (IAEA INDC(NDS)-0658 and 0650). For Zn the quadrupole moment is from Stone's later table (INDC(NDS)-0833).", "lab_check": "For nuclei other than transition-metal guests' own, the method passed its check against 73 measured couplings of 45 centres: HSE06's median error in a coupling's size was 7%, with 65 within 30%. DD-PBE0's was 7%, r²SCAN's 10% and PBEsol's 19%. HSE06's median error in 16 measured quadrupole couplings' sizes was 8%, and 58 of 71 centres had the point group of their source's model. Signs weren't checked, and many of the measured values were read from abstracts or from others' tables. Another 8 measured centres have no finished calculation.", "known_error": "In tests in HSE06 on a few centres, the largest coupling of the atom with the most spin changed by up to 7% in a cell twice as large (5 centres, in SiC, AlN, Si₃N₄ and HfO₂), by up to 3% with a higher cutoff and finer grids (9 centres), and by under 1% when relaxed further (10). In the first two of those tests, weaker couplings changed by up to 11% and 6%. All of those were at the Γ point. For five more centres in smaller cells of InGaZnO₄, In₂O₃ and ZnO, three of them at a mean-value point, the higher cutoff and finer grids changed none by over 4%. In narrower gaps the spin reaches further, and the errors are larger: for Se⁺ in Si, in PBEsol, 512 sites on a mesh changed the nearest Si's coupling by about 20%, and a weaker one by over a factor of two. Each PAW file was tested on a few small radicals or free ions, against all-electron X2C in PySCF in the same functional, with the coupling's operator by our own code. Each isotope below has VASP's error in a for the worst test with s-like spin, and for the worst with pure p or d spin, whose a comes from polarisation alone, where there was such a test. Those errors are percentages of the all-electron HSE06 value, and a positive one lies on the side away from zero. With p or d spin, much of r²SCAN's and PBEsol's difference from HSE06 in a is this error in the core's treatment, so b and the atoms' spins compare the functionals more fairly. The field gradients weren't tested in that way. Quadrupole couplings of B, Zn, Ga, Ge and In may be somewhat off. Searching 61 defects again, with three times the random moves, found a lower state at 7 of their 183 stable charges (4%).", "definitions": "Couplings are for H = S·A·I, with the state's whole spin S, and include the sign of the isotope's magnetic moment. The isotropic part a is the contact term. The axial part b is half of the dipolar principal value of largest size, so an axial tensor has a + 2b along its axis and a − b across it. At g = 2, 28.0 MHz splits a line by 1 mT. Vzz is the electric field gradient's principal value of largest size, and η is |Vxx − Vyy|/|Vzz|. In the methods other than HSE06, b and Vzz are from the principal values whose axes lie nearest to HSE06's. An atom's spin is the net spin, in electrons, of all the space that is nearer to it than to any other atom, so a vacancy's is shared among its neighbours. The parts by angular momentum are those within its PAW sphere, which misses much of a diffuse orbital and can take in some of a neighbour's. Places are in Å from the defect's middle. They and the axes are in the Cartesian frame of the primitive cell below. A small v is a vacancy.", "structure_in_HSE06": {"in_words": "One Ge lies on a 4-fold site of Ga, with 4 O at 1.74 to 1.78 Å. One Zn lies on a 4-fold site of Ga, with 4 O at 1.87 to 2.01 Å. Those two atoms are 3.00 Å apart.", "atoms_as_element_x_y_z_spin": ["Ge 0.07 1.50 0.01 0.00", "Zn -0.07 -1.50 -0.01 0.00", "O 1.04 0.09 0.30 0.00", "O -0.40 1.50 -1.69 0.00", "O 1.00 2.98 0.27 0.00", "O -1.23 1.51 1.22 0.00", "O -0.42 -1.55 -1.84 0.01", "O -1.37 -1.54 1.40 0.00", "O 1.02 -3.11 0.49 0.72", "O 0.51 -3.07 2.84 0.23"]}, "spin_on_all_atoms_by_element": {"HSE06": {"Ga": -0.02, "Ge": 0.0, "O": 1.02, "Zn": 0.0}, "DD-PBE0": {"Ga": -0.02, "Ge": 0.0, "O": 1.02, "Zn": 0.0}, "r²SCAN": {"Ga": -0.02, "Ge": 0.0, "O": 1.01, "Zn": 0.01}, "PBEsol": {"Ga": -0.01, "Ge": 0.0, "O": 1.0, "Zn": 0.02}}, "isotopes": {"⁶⁷Zn": {"I": "5/2", "γ/2π_MHz/T": 2.669, "Q_barn": 0.122, "natural_abundance_percent": 4.1, "tests_on_radicals": {"with s-like spin": {"all_electron_a_in_HSE06_MHz": 577, "VASP's_error_percent": {"HSE06": -2, "r²SCAN": -1, "PBEsol": 0}}, "VASP's_error_in_b_in_HSE06_percent": 3}}, "⁷³Ge": {"I": "9/2", "γ/2π_MHz/T": -1.49, "Q_barn": -0.19, "natural_abundance_percent": 7.73, "tests_on_radicals": {"with s-like spin": {"all_electron_a_in_HSE06_MHz": -209, "VASP's_error_percent": {"HSE06": -3, "r²SCAN": -4, "PBEsol": 0}}, "with pure p spin": {"all_electron_a_in_HSE06_MHz": -60.2, "VASP's_error_percent": {"HSE06": -12, "r²SCAN": -18, "PBEsol": 1}}, "VASP's_error_in_b_in_HSE06_percent": -1}}, "¹⁷O": {"I": "5/2", "γ/2π_MHz/T": -5.774, "Q_barn": -0.0256, "natural_abundance_percent": 0.038, "tests_on_radicals": {"with s-like spin": {"all_electron_a_in_HSE06_MHz": -275, "VASP's_error_percent": {"HSE06": 3, "r²SCAN": 15, "PBEsol": 6}}, "with pure p spin": {"all_electron_a_in_HSE06_MHz": -58.8, "VASP's_error_percent": {"HSE06": 5, "r²SCAN": 69, "PBEsol": 19}}, "VASP's_error_in_b_in_HSE06_percent": 2}}, "⁶⁹Ga": {"I": "3/2", "γ/2π_MHz/T": 10.248, "Q_barn": 0.171, "natural_abundance_percent": 60.108, "tests_on_radicals": {"with s-like spin": {"all_electron_a_in_HSE06_MHz": 1783, "VASP's_error_percent": {"HSE06": -1, "r²SCAN": -3, "PBEsol": 0}}, "with pure p spin": {"all_electron_a_in_HSE06_MHz": -310, "VASP's_error_percent": {"HSE06": 22, "r²SCAN": 31, "PBEsol": 5}}, "VASP's_error_in_b_in_HSE06_percent": -2}}}, "about_the_shells": "No symmetry was imposed on the runs. The approximate point group has those of the crystal's operations that keep the nearby atoms within 0.07 Å (0.2 Å in a flexible network, if its bonds match), and the main spins and their couplings within 15%, in HSE06 or on a mesh if one was run. Spins and tensors are averaged over it, since the supercell and its k-point often have less symmetry than the defect. Where they split like nuclei by more than that, the group found is too low. A shell is the nuclei of one element that lie about as far from the defect's middle and whose principal values match within about 5% of the largest, by symmetry or by chance. Its values are their mean, and its place, neighbours and axis are those of one of them. Only the defect's own atoms, those with the most spin and the most strongly coupled are given, and none that lies nearly as close to the defect's image in the next cell. The values are for one frozen structure, whose spin can be gathered on fewer atoms than ESR finds. A real centre that hops or tunnels between like distortions shows their average, and one on another of the host's sites may differ.", "approximate_point_group": "C1", "shells": [{"nucleus": "⁶⁷Zn", "count": 1, "role": "the defect's own", "place_Å": "-0.07 -1.50 -0.01", "from_the_nearest_atom_with_the_most_spin_Å": 2.01, "neighbours": "4 O at 1.87 to 2.01 Å", "spin_on_each_atom": {"HSE06": 0.004, "DD-PBE0": 0.003, "r²SCAN": 0.012, "PBEsol": 0.016}, "spin_in_its_sphere_in_HSE06": {"s": -0.003, "p": -0.005, "d": 0.011}, "isotropic_a_MHz": {"HSE06": -12.4, "DD-PBE0": -12.3, "r²SCAN": -13.8, "PBEsol": -11.4}, "axial_b_MHz": {"HSE06": -1.3, "DD-PBE0": -1.25, "r²SCAN": -2.17, "PBEsol": -2.38}, "principal_values_in_HSE06_MHz": [-15.0, -11.4, -10.8], "axis_of_b_in_HSE06": "0.65 0.76 0.08", "quadrupole_coupling_eQVzz/h_MHz": {"HSE06": -21.6, "DD-PBE0": -21.8, "r²SCAN": -19.5, "PBEsol": -18.3}, "η_in_HSE06": 0.69}, {"nucleus": "⁷³Ge", "count": 1, "role": "the defect's own", "place_Å": "0.07 1.50 0.01", "from_the_nearest_atom_with_the_most_spin_Å": 4.73, "neighbours": "4 O at 1.74 to 1.78 Å", "spin_on_each_atom": {"HSE06": 0.0, "DD-PBE0": 0.0, "r²SCAN": 0.0, "PBEsol": 0.0}, "isotropic_a_MHz": {"HSE06": 0.12, "DD-PBE0": 0.11, "r²SCAN": 0.17, "PBEsol": 0.23}, "axial_b_MHz": {"HSE06": -0.02, "DD-PBE0": -0.02, "r²SCAN": -0.02, "PBEsol": -0.02}, "principal_values_in_HSE06_MHz": [0.15, 0.14, 0.08], "quadrupole_coupling_eQVzz/h_MHz": {"HSE06": -19.3, "DD-PBE0": -19.3, "r²SCAN": -18.5, "PBEsol": -18.4}, "η_in_HSE06": 0.21}, {"nucleus": "¹⁷O", "count": 1, "role": "the one with the most spin in HSE06", "place_Å": "1.02 -3.11 0.49", "neighbours": "2 Ga at 1.91 to 2.03 Å and 1 Zn at 2.01 Å", "spin_on_each_atom": {"HSE06": 0.716, "DD-PBE0": 0.73, "r²SCAN": 0.617, "PBEsol": 0.513}, "spin_in_its_sphere_in_HSE06": {"s": 0.014, "p": 0.596}, "isotropic_a_MHz": {"HSE06": -69.5, "DD-PBE0": -71.1, "r²SCAN": -95.7, "PBEsol": -35.5}, "core's_part_of_a_in_HSE06_MHz": 96.1, "axial_b_MHz": {"HSE06": -112, "DD-PBE0": -114, "r²SCAN": -97.1, "PBEsol": -79.0}, "principal_values_in_HSE06_MHz": [-293, 42.5, 41.8], "axis_of_b_in_HSE06": "-0.24 -0.02 0.97", "quadrupole_coupling_eQVzz/h_MHz": {"HSE06": -9.71, "DD-PBE0": -10.0, "r²SCAN": -7.41, "PBEsol": -4.76}, "η_in_HSE06": 0.31}, {"nucleus": "¹⁷O", "count": 1, "place_Å": "0.51 -3.07 2.84", "from_the_nearest_atom_with_the_most_spin_Å": 2.41, "neighbours": "3 Ga at 1.87 to 2.02 Å", "spin_on_each_atom": {"HSE06": 0.225, "DD-PBE0": 0.218, "r²SCAN": 0.246, "PBEsol": 0.25}, "spin_in_its_sphere_in_HSE06": {"s": 0.008, "p": 0.199}, "isotropic_a_MHz": {"HSE06": -50.9, "DD-PBE0": -51.2, "r²SCAN": -56.5, "PBEsol": -33.4}, "core's_part_of_a_in_HSE06_MHz": 32.7, "axial_b_MHz": {"HSE06": -38.2, "DD-PBE0": -37.2, "r²SCAN": -40.7, "PBEsol": -39.7}, "principal_values_in_HSE06_MHz": [-127, -12.7, -12.6], "axis_of_b_in_HSE06": "-0.22 0.02 0.97", "quadrupole_coupling_eQVzz/h_MHz": {"HSE06": 1.43, "DD-PBE0": 1.55, "r²SCAN": 1.12, "PBEsol": 1.24}, "η_in_HSE06": 0.01}, {"nucleus": "⁶⁹Ga", "count": 1, "place_Å": "-0.01 -4.65 0.02", "from_the_nearest_atom_with_the_most_spin_Å": 1.91, "neighbours": "4 O at 1.81 to 1.91 Å", "spin_on_each_atom": {"HSE06": -0.006, "DD-PBE0": -0.006, "r²SCAN": -0.006, "PBEsol": -0.003}, "spin_in_its_sphere_in_HSE06": {"s": -0.004, "p": -0.008, "d": 0.004}, "isotropic_a_MHz": {"HSE06": -65.8, "DD-PBE0": -65.7, "r²SCAN": -66.1, "PBEsol": -53.4}, "axial_b_MHz": {"HSE06": -0.96, "DD-PBE0": -0.97, "r²SCAN": -1.18, "PBEsol": -1.16}, "principal_values_in_HSE06_MHz": [-67.7, -65.6, -64.0], "quadrupole_coupling_eQVzz/h_MHz": {"HSE06": 30.0, "DD-PBE0": 30.4, "r²SCAN": 26.6, "PBEsol": 24.1}, "η_in_HSE06": 0.74}, {"nucleus": "⁶⁹Ga", "count": 1, "place_Å": "3.04 -3.07 0.66", "from_the_nearest_atom_with_the_most_spin_Å": 2.03, "neighbours": "6 O at 1.93 to 2.07 Å", "spin_on_each_atom": {"HSE06": -0.005, "DD-PBE0": -0.005, "r²SCAN": -0.006, "PBEsol": -0.004}, "spin_in_its_sphere_in_HSE06": {"s": -0.003, "p": -0.005}, "isotropic_a_MHz": {"HSE06": -48.6, "DD-PBE0": -48.4, "r²SCAN": -48.5, "PBEsol": -42.1}, "axial_b_MHz": {"HSE06": -0.15, "DD-PBE0": -0.15, "r²SCAN": -0.42, "PBEsol": -0.24}, "principal_values_in_HSE06_MHz": [-48.9, -48.6, -48.4], "quadrupole_coupling_eQVzz/h_MHz": {"HSE06": 11.1, "DD-PBE0": 11.2, "r²SCAN": 10.5, "PBEsol": 10.5}, "η_in_HSE06": 0.93}, {"nucleus": "⁶⁹Ga", "count": 1, "place_Å": "1.46 -1.53 3.31", "from_the_nearest_atom_with_the_most_spin_Å": 3.27, "neighbours": "4 O at 1.83 to 1.87 Å", "spin_on_each_atom": {"HSE06": -0.003, "DD-PBE0": -0.003, "r²SCAN": -0.003, "PBEsol": -0.001}, "spin_in_its_sphere_in_HSE06": {"s": -0.002, "p": -0.003, "d": 0.001}, "isotropic_a_MHz": {"HSE06": -27.7, "DD-PBE0": -27.0, "r²SCAN": -33.7, "PBEsol": -28.8}, "axial_b_MHz": {"HSE06": 0.49, "DD-PBE0": 0.48, "r²SCAN": 0.7, "PBEsol": 0.81}, "principal_values_in_HSE06_MHz": [-28.5, -27.8, -26.7], "axis_of_b_in_HSE06": "-0.12 0.20 0.97", "quadrupole_coupling_eQVzz/h_MHz": {"HSE06": 19.6, "DD-PBE0": 19.5, "r²SCAN": 19.0, "PBEsol": 18.9}, "η_in_HSE06": 0.87}, {"nucleus": "⁶⁹Ga", "count": 1, "place_Å": "1.47 -4.61 3.32", "from_the_nearest_atom_with_the_most_spin_Å": 3.23, "neighbours": "4 O at 1.82 to 1.87 Å", "spin_on_each_atom": {"HSE06": -0.003, "DD-PBE0": -0.003, "r²SCAN": -0.003, "PBEsol": -0.001}, "spin_in_its_sphere_in_HSE06": {"s": -0.001, "p": -0.003, "d": 0.001}, "isotropic_a_MHz": {"HSE06": -25.8, "DD-PBE0": -25.1, "r²SCAN": -31.4, "PBEsol": -27.0}, "axial_b_MHz": {"HSE06": 0.55, "DD-PBE0": 0.55, "r²SCAN": 0.72, "PBEsol": 0.75}, "principal_values_in_HSE06_MHz": [-26.6, -26.2, -24.7], "axis_of_b_in_HSE06": "-0.18 -0.18 0.97", "quadrupole_coupling_eQVzz/h_MHz": {"HSE06": 19.2, "DD-PBE0": 19.1, "r²SCAN": 18.7, "PBEsol": 18.6}, "η_in_HSE06": 0.94}], "agreement_between_methods": {"about": "Each is against HSE06. The overlap is 1 − Σ|s − s′|/Σ(|s| + |s′|) over all atoms, and is 1 where their spins are the same. The counts and the mean are over the shells above that have a principal value of 5 MHz or more in HSE06, and the mean is of the changes' sizes, in the principal value whose axis lies nearest to that of HSE06's largest. DD-PBE0 has nearly HSE06's share of exact exchange in this host, so their agreement is little test.", "DD-PBE0": {"overlap_of_the_atoms'_spins": 0.99, "shells_with_the_same_sign_of_a": "7 of 7", "same_strongest_shell": true, "mean_change_in_the_largest_principal_value_percent": 2}, "r²SCAN": {"overlap_of_the_atoms'_spins": 0.9, "shells_with_the_same_sign_of_a": "7 of 7", "same_strongest_shell": true, "mean_change_in_the_largest_principal_value_percent": 11}, "PBEsol": {"overlap_of_the_atoms'_spins": 0.8, "shells_with_the_same_sign_of_a": "7 of 7", "same_strongest_shell": true, "mean_change_in_the_largest_principal_value_percent": 14}}, "host_crystal": {"space_group": "C2/m", "primitive_cell_Å": ["0.0000 3.0398 0.0000", "-1.3888 0.0000 5.6410", "6.1283 -1.5199 0.0022"], "supercell_matrix": [[-2, -2, -1], [-4, 1, 0], [1, -1, -2]], "nearest_image_Å": 12.6}, "run_times": ["a rough start in PBEsol or PBEsol+U, an HSE06 relaxation, and the couplings in HSE06 and then in the three other methods, in VASP (170 atoms): 7,344 s on 32 vCPUs (AMD EPYC)."]}